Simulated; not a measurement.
{"formula": "NdBi2O4I", "space_group": "P4/mmm", "property": "point defect", "of": {"defect": "Co on Nd's site"}, "method": {"name": "DD-RSH-CAM supercell at one k-point, with the atoms held where r²SCAN left them after a search in PBEsol, and corrected for its size", "program": "VASP 6.6.1, with our DFT code for the band gap and the permittivities, and pydefect 0.10.1 for the correction", "known_error": "Only four levels of V to Ni in semiconductors were checked, which were 0.5 eV from measured ones on average and up to 1.2."}, "notes": ["Charges from +2 to −2 were calculated, in a supercell of 64 atoms whose images lie 11.3 Å apart. There, at one mean-value k-point, away from Γ, VASP relaxed 30 defect structures with PBEsol, and then, with r²SCAN, the best at each charge that the defect held. A relaxation stops, often at its first step in the second functional, once it is predicted to gain under 4 meV more in the first or 8 meV in the second, and that gain is counted. One that runs out of steps may have up to 50 meV left. The size correction (after Kumagai and Oba) uses a static permittivity of 17 to 37 by axis.", "Where Co has a partly filled d or f shell, its levels are less sure, since its structures and spins come from semilocal functionals, and a hybrid too can misplace such a shell.", "An electron that might trap itself beside it wasn't sought. Only the nearest neighbours are listed, so longer bonds may be left out.", "In our tests on nine oxides of Zn, Cd or main-group metals, DD-RSH-CAM's gap was always wider than the measured one, by 0.7 eV on average. So this gap may be too wide, and levels may lie nearer one edge or both than is given.", "The remaining notes are on the crystal's structure and ground state.", "Nd is calculated as trivalent, with its 4f electrons held in the core, so their moment and levels are left out. Its PAW file is pslibrary's, regenerated with an added f projector that was set by agreement with VASP.", "The gap in r²SCAN is typically 20 to 30% too narrow, by our tests.", "With spin–orbit coupling a gap in r²SCAN is usually too narrow, so it needn't be nearer the real one than the gap without.", "The ground state's values with spin–orbit coupling are our DFT code's without it, plus the changes that VASP finds in r²SCAN, since our DFT code can't add it with our PAW files that hold 4f electrons in the core."], "caution": "The crystal's structure or ground state is in some doubt; see the notes after the results.", "values": {"host_band_gap_eV": 2.45, "stable_charges": [0, -1], "transition_levels": [{"charges": "0/-1", "above_valence_band_eV": 0.41, "below_conduction_band_eV": 2.05}]}, "structure": {"cell": {"a": 3.978, "c": 9.744}, "sites": [["Nd", "1a", 0, 0, 0], ["Bi", "2h", 0.5, 0.5, 0.2587], ["O", "4i", 0, 0.5, 0.1499], ["I", "1b", 0, 0, 0.5]], "relaxed_in": "r²SCAN", "starting_structure": "a measured one from the Crystallography Open Database"}, "ground_state": {"method": "r²SCAN", "program": "our DFT code", "energy_above_hull_meV_per_atom": 0, "magnetic_order_without_4f_moments": "none"}, "notes_on_the_results": {"notes": ["VASP then ran DD-RSH-CAM on five of the defect's structures and on the perfect cell, with the atoms held. Those are the states that were stable in r²SCAN or might become so, with any other spin that lay lowest in PBEsol but that neither of the two could hold, and the hybrid hasn't tested any other charge. The valence-band top is the perfect cell's highest level, moved by r²SCAN's step from its k-point to the true top, and the gap of 2.5 eV is DD-RSH-CAM's by our DFT code. These values leave out spin–orbit coupling, which narrows the ground state's gap by 0.34 eV. The 4f electrons of Nd are held in the core, so any band edge, level or trapping that they would bring is left out. DD-RSH-CAM's share of exact exchange falls from 100% at short range to 16% at long range, which is the inverse of the crystal's electronic permittivity, and is half way between at 0.4 Å.", "As the Fermi level rises through the gap, the defect's charge goes from 0 to −1. (0/−1) lies 0.41 eV above the valence-band top and 2.05 eV below the conduction-band bottom. No positive state was found to be stable in the gap.", "Counting from the valence-band top, the study from r²SCAN's energies, in HSE06's gap of 2.0 eV, has (+1/0) at 0.52 eV; (0/−1) at 0.78 eV. That puts (+1/0) 1.52 eV and (0/−1) 1.26 eV below HSE06's conduction-band bottom.", "At a charge of 0, with four unpaired electrons and 84% of the atoms' spin on one Co, it has 4 O at 1.92 Å, where Nd had 8 O at 2.47 Å (of which 4 O are now 3.29 Å away), and lies 1.0 Å off the site. At a charge of −1, with three unpaired electrons and 95% of the atoms' spin on one Co, it has 4 O at 2.03 Å, where Nd had 8 O at 2.47 Å (of which 4 O are now 3.06 Å away), and lies 0.8 Å off the site.", "The remaining notes are on the crystal's structure and ground state.", "The ground state's band edges weren't searched for again with spin–orbit coupling, so its gap with that may be too wide."]}, "run_times": {"this_property": ["Our DFT code, r²SCAN DFPT permittivity and Born charges with their ground state (8 atoms, 100 k-points, 400-point k-mesh for the field's response in a reduced basis, 864-point k-mesh for the sum of the electric susceptibility): 2.2 min on 4 vCPUs (AMD EPYC).", "Our DFT code, RPA@r²SCAN dielectric matrix at one q-point with its ground state (8 atoms, 4 k-points, 643 empty bands, 150 eV screening cutoff): 15 s on 16 vCPUs (Intel Xeon).", "Our DFT code, DD-RSH-CAM single point (8 atoms, 64 k-points): 24 s on 16 vCPUs (Intel Xeon).", "Our DFT code, DD-RSH-CAM's screened stand-in single point with band energies (8 atoms, 64 k-points, bands at 1 k-point): 41 s on 16 vCPUs (Intel Xeon).", "Our DFT code, r²SCAN single point, 2 runs (8 atoms): 6 s (64 k-points) and 10 s (256 k-points) on 4 vCPUs (Intel Xeon).", "Our DFT code, HSE06 single point with band energies (8 atoms, 64 k-points, bands at 1 k-point): 30 s on 16 vCPUs (Intel Xeon).", "Our DFT code, r²SCAN single point with band energies (8 atoms, 150 k-points, bands at 4 k-points): 7 s on 4 vCPUs (Intel Xeon).", "Our DFT code, r²SCAN DFPT Γ-point phonons, permittivity and Born charges with their ground state (8 atoms, 100 k-points, 400-point k-mesh for the field's response in a reduced basis, 864-point k-mesh for the sum of the electric susceptibility): 2.0 min on 16 vCPUs (AMD EPYC).", "pydefect, finite-size charge corrections, 34 runs: 2 to 3 s each on 4 vCPUs, summing to 78 s.", "Its runs, timed or not, include those on the perfect crystal, and the semilocal search for the defect's structures."]}}